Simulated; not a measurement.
{"material": "amorphous CaO on Si₃Ge", "family": "amorphous insulators on silicon, germanium and other cubic channels", "design": {"channel": "Si3Ge", "host": "Ca", "guest": null, "share": 0.1, "nitrogen": 0}, "what": "one periodic stack of amorphous CaO and Si₃Ge(001), with two interfaces", "formula": "Ca63Ge24O79Si64", "method": "A stack is periodic, with two abrupt interfaces on Si₃Ge(001), and has no native oxide, interlayer, hydrogen or fixed charge. The insulator has just enough extra anions to take the electrons of the faces' cut bonds. The channel is an unstrained, ordered cell of eight atoms, and not a random alloy. The insulator was melted and quenched between the faces by the learned potential PET-MAD, with every mass set to 25 u, under restraints that keep the channel whole, its back bonds free of anions, the anions apart and the film unpolarised. Then r²SCAN relaxed it for up to about eight steps at one k-point, with the channel's inner planes held, and lined up the two sides by the potentials at their atoms. The insulator's edges are medians over 6 cells of the glass alone, which PET-MAD quenched and r²SCAN relaxed. They are from PBE0 with 1/ε∞ of exact exchange, in one snapshot of PET-MAD's zero-point and 300 K vibrations. The channel's edges are HSE06's at r²SCAN's lattice, with the valence edge raised as spin–orbit coupling raises r²SCAN's. The code is our DFT code, but for the channel's lattice and spin–orbit shift and the glass's ε∞, which are VASP's.", "check_against_measurements": {"summary": "This method failed its check, against internal photoemission from one group on 12 channels and photoemission from seven groups on silicon. Between channels, a change in the insulator's conduction edge over the channel's valence edge was 0.68 eV off (root mean square), where 0.5 was allowed and predicting no change gives 0.70. A change of insulator was 0.69 eV off for electrons, against 0.64, and 0.87 for holes, against 0.92. Without silica, both were about twice as far off as predicting no change. Against internal photoemission, the conduction edges of insulators other than silica lay 0.5 eV too low on silicon, on average, and 0.5 eV too high on germanium. Barriers for holes were 0.7 eV too high on average, and Al₂O₃'s and HfO₂'s on silicon 0.9 to 2.3 eV too high. Nine of the alloy channels weren't compared, SiGe among them. The channel's gap, which the barrier for electrons subtracts, is unchecked, as are the density, the permittivity and the bonds.", "properties": {}}, "caveats": ["The potential feels no long-range field, and it sets where the ions near the interface end up, and so the interface's dipole. Melting eight pairs again in r²SCAN moved their mean barriers by up to 0.7 eV, and the standard errors leave that out.", "A stack has a gap if r²SCAN gives it over 0.3 eV at its one k-point. The others are averaged in, and the mean is unsound if they are the majority.", "By our own rule, a cell is partly crystallised if its cations' strongest Bragg peak is over half a perfect crystal's. Glassy ones have 0.15 to 0.4 of it, and some lie between.", "The hybrid's gaps of these glasses can miss those of real films by about 2 eV either way. Silica's is 9.9 eV against a measured 8.9 (Afanas'ev and Stesmans, 2000)."], "this_stack": {"electron_barrier_ev": 1.36, "hole_barrier_ev": 2.492, "r2scan_gap_at_one_k_point_ev": 1.056}, "mean_of_all_stacks": {"electron_barrier_ev": 1.379, "hole_barrier_ev": 2.473, "percent_with_a_gap": 90.0}, "partly_crystallised": false, "strongest_bragg_peak_of_the_cations": 0.295, "mean_atom_of_the_channel_faces": {"bonds_to_insulator_anions": 2.062, "bonds_to_insulator_cations": 0.0, "bonds_along_the_face": 0.0, "share_with_under_four_bonds": 0.0}, "largest_force_left_ev_angstrom": 0.204, "quench_ps": 14.1, "structure_from_learned_potential": {"lattice_angstrom": [[10.99, 0.0, 0.0], [0.0, 10.99, 0.0], [0.0, 0.0, 34.809]], "sites_fractional": [["Si", 0.0218, 0.0267, 0.3952], ["Si", 0.2238, 0.2343, 0.4016], ["Si", 0.9684, 0.4752, 0.3928], ["Si", 0.2727, 0.7769, 0.392], ["Si", 0.4804, 0.977, 0.403], ["Si", 0.7754, 0.2601, 0.3995], ["Si", 0.5184, 0.5264, 0.3995], ["Si", 0.721, 0.7272, 0.3904], ["Ge", 0.1216, 0.3701, 0.3571], ["Si", 0.3762, 0.1285, 0.3629], ["Ge", 0.1252, 0.8811, 0.3544], ["Si", 0.3821, 0.6294, 0.3564], ["Ge", 0.6201, 0.3682, 0.3621], ["Si", 0.8789, 0.1297, 0.3561], ["Ge", 0.6135, 0.8776, 0.3565], ["Si", 0.8683, 0.621, 0.3531], ["Si", 0.0001, 0.2489, 0.3151], ["Ge", 0.2568, 0.0082, 0.3164], ["Si", 0.9982, 0.7492, 0.3159], ["Ge", 0.2518, 0.5011, 0.3173], ["Si", 0.497, 0.2482, 0.3193], ["Ge", 0.7511, 0.0011, 0.3171], ["Si", 0.4982, 0.7506, 0.3148], ["Ge", 0.7416, 0.4919, 0.3159], ["Si", 0.1236, 0.1264, 0.2763], ["Si", 0.3764, 0.3736, 0.2763], ["Si", 0.1236, 0.6264, 0.2763], ["Si", 0.3764, 0.8736, 0.2763], ["Si", 0.6236, 0.1264, 0.2763], ["Si", 0.8764, 0.3736, 0.2763], ["Si", 0.6236, 0.6264, 0.2763], ["Si", 0.8764, 0.8736, 0.2763], ["Si", 0.9986, 0.0014, 0.2377], ["Si", 0.2514, 0.2486, 0.2377], ["Si", 0.9986, 0.5014, 0.2377], ["Si", 0.2514, 0.7486, 0.2377], ["Si", 0.4986, 0.0014, 0.2377], ["Si", 0.7514, 0.2486, 0.2377], ["Si", 0.4986, 0.5014, 0.2377], ["Si", 0.7514, 0.7486, 0.2377], ["Ge", 0.1236, 0.3736, 0.1982], ["Si", 0.3764, 0.1264, 0.1982], ["Ge", 0.1236, 0.8736, 0.1982], ["Si", 0.3764, 0.6264, 0.1982], ["Ge", 0.6236, 0.3736, 0.1982], ["Si", 0.8764, 0.1264, 0.1982], ["Ge", 0.6236, 0.8736, 0.1982], ["Si", 0.8764, 0.6264, 0.1982], ["Si", 0.9986, 0.2486, 0.1579], ["Ge", 0.2514, 0.0014, 0.1579], ["Si", 0.9986, 0.7486, 0.1579], ["Ge", 0.2514, 0.5014, 0.1579], ["Si", 0.4986, 0.2486, 0.1579], ["Ge", 0.7514, 0.0014, 0.1579], ["Si", 0.4986, 0.7486, 0.1579], ["Ge", 0.7514, 0.5014, 0.1579], ["Si", 0.1236, 0.1264, 0.1184], ["Si", 0.3764, 0.3736, 0.1184], ["Si", 0.1236, 0.6264, 0.1184], ["Si", 0.3764, 0.8736, 0.1184], ["Si", 0.6236, 0.1264, 0.1184], ["Si", 0.8764, 0.3736, 0.1184], ["Si", 0.6236, 0.6264, 0.1184], ["Si", 0.8764, 0.8736, 0.1184], ["Si", 0.9999, 0.0025, 0.0782], ["Si", 0.2558, 0.2414, 0.0803], ["Si", 0.9978, 0.5033, 0.0798], ["Si", 0.2499, 0.7519, 0.0816], ["Si", 0.5039, 0.9987, 0.0792], ["Si", 0.7457, 0.2545, 0.0779], ["Si", 0.5059, 0.4956, 0.078], ["Si", 0.7579, 0.7452, 0.0778], ["Ge", 0.1192, 0.3664, 0.0434], ["Si", 0.3997, 0.1394, 0.0408], ["Ge", 0.126, 0.8693, 0.0393], ["Si", 0.3888, 0.6401, 0.0451], ["Ge", 0.621, 0.3693, 0.0312], ["Si", 0.8801, 0.139, 0.0401], ["Ge", 0.629, 0.866, 0.0382], ["Si", 0.8924, 0.6326, 0.0361], ["Si", 0.9819, 0.275, 0.9969], ["Ge", 0.2861, 0.9836, 0.0072], ["Si", 0.044, 0.7265, 0.9937], ["Ge", 0.2518, 0.5137, 0.013], ["Si", 0.5693, 0.2387, 0.9731], ["Ge", 0.753, 0.0114, 0.0018], ["Si", 0.4849, 0.7622, 0.9976], ["Ge", 0.779, 0.4976, 0.9948], ["O", 0.5048, 0.5935, 0.5464], ["Ca", 0.8848, 0.9921, 0.8428], ["Ca", 0.1945, 0.5806, 0.6247], ["Ca", 0.0418, 0.8058, 0.7135], ["O", 0.0034, 0.2857, 0.5294], ["O", 0.7794, 0.509, 0.7044], ["O", 0.385, 0.0604, 0.8691], ["O", 0.1983, 0.7373, 0.8418], ["Ca", 0.7859, 0.6909, 0.7371], ["Ca", 0.768, 0.2586, 0.5072], ["O", 0.8691, 0.3746, 0.4074], ["O", 0.7608, 0.4895, 0.51], ["O", 0.3174, 0.1857, 0.5321], ["O", 0.5587, 0.2775, 0.5063], ["Ca", 0.744, 0.8061, 0.9225], ["Ca", 0.491, 0.7396, 0.7789], ["O", 0.3318, 0.8263, 0.5144], ["O", 0.0906, 0.9574, 0.5254], ["O", 0.6283, 0.1022, 0.9797], ["Ca", 0.4464, 0.7998, 0.6176], ["O", 0.1858, 0.5533, 0.5005], ["O", 0.4461, 0.2152, 0.9482], ["Ca", 0.3954, 0.2659, 0.8615], ["O", 0.4036, 0.4839, 0.8887], ["Ca", 0.3088, 0.6449, 0.5448], ["Ca", 0.5168, 0.8691, 0.5092], ["Ca", 0.874, 0.4299, 0.9062], ["O", 0.4335, 0.9396, 0.7883], ["O", 0.5252, 0.6927, 0.9594], ["Ca", 0.7432, 0.1269, 0.9195], ["O", 0.0612, 0.9887, 0.6846], ["O", 0.3874, 0.5744, 0.801], ["Ca", 0.2404, 0.5689, 0.9276], ["O", 0.8543, 0.7939, 0.8682], ["Ca", 0.1686, 0.6607, 0.7794], ["O", 0.2488, 0.7794, 0.7359], ["Ca", 0.0973, 0.2909, 0.773], ["O", 0.7332, 0.2829, 0.7587], ["O", 0.3998, 0.174, 0.7185], ["O", 0.9798, 0.2678, 0.7208], ["O", 0.8724, 0.2144, 0.8798], ["Ca", 0.9683, 0.118, 0.5747], ["O", 0.7103, 0.8089, 0.5227], ["O", 0.9597, 0.7184, 0.4878], ["Ca", 0.7484, 0.277, 0.8262], ["O", 0.6302, 0.9648, 0.9], ["Ca", 0.633, 0.8669, 0.6846], ["Ca", 0.764, 0.9888, 0.4555], ["O", 0.8416, 0.0489, 0.5112], ["Ca", 0.0682, 0.1936, 0.8602], ["O", 0.7507, 0.5594, 0.9486], ["Ca", 0.0776, 0.1907, 0.6679], ["O", 0.0738, 0.9868, 0.8774], ["O", 0.6555, 0.7485, 0.6286], ["O", 0.4754, 0.4566, 0.7202], ["O", 0.265, 0.4555, 0.5745], ["Ca", 0.5564, 0.5151, 0.8391], ["Ca", 0.2537, 0.9362, 0.8368], ["Ca", 0.2339, 0.5198, 0.4411], ["O", 0.1492, 0.0921, 0.6059], ["O", 0.5664, 0.7135, 0.7193], ["Ca", 0.812, 0.3496, 0.5963], ["O", 0.4013, 0.5891, 0.6456], ["Ca", 0.0448, 0.0022, 0.9421], ["Ca", 0.9866, 0.745, 0.4252], ["O", 0.0255, 0.5384, 0.4298], ["Ca", 0.5165, 0.1891, 0.5637], ["Ca", 0.6451, 0.4658, 0.7536], ["Ca", 0.0415, 0.479, 0.7005], ["Ca", 0.3663, 0.3957, 0.7727], ["Ca", 0.3373, 0.9618, 0.7257], ["O", 0.781, 0.7941, 0.4273], ["O", 0.0773, 0.5376, 0.8922], ["O", 0.2615, 0.2935, 0.4428], ["Ca", 0.2635, 0.2438, 0.9729], ["O", 0.6909, 0.0899, 0.6979], ["O", 0.9714, 0.9653, 0.4344], ["O", 0.1211, 0.1278, 0.4129], ["O", 0.1498, 0.6211, 0.9863], ["O", 0.2223, 0.316, 0.8288], ["O", 0.0541, 0.6636, 0.6659], ["Ca", 0.3578, 0.3502, 0.6819], ["O", 0.3715, 0.8758, 0.4087], ["O", 0.8967, 0.2188, 0.6387], ["O", 0.4411, 0.928, 0.6693], ["O", 0.3229, 0.4472, 0.9718], ["O", 0.5316, 0.0064, 0.446], ["O", 0.632, 0.6224, 0.4115], ["Ca", 0.8737, 0.7233, 0.6344], ["Ca", 0.7949, 0.3008, 0.6941], ["Ca", 0.0248, 0.1003, 0.4876], ["O", 0.3954, 0.8755, 0.9848], ["O", 0.2426, 0.0378, 0.9608], ["O", 0.9021, 0.9279, 0.6026], ["Ca", 0.696, 0.633, 0.5698], ["Ca", 0.9262, 0.832, 0.5408], ["O", 0.0541, 0.2104, 0.9623], ["Ca", 0.5581, 0.9888, 0.8389], ["O", 0.4516, 0.4942, 0.4392], ["Ca", 0.2438, 0.5238, 0.8466], ["O", 0.667, 0.4708, 0.6132], ["O", 0.6568, 0.3106, 0.943], ["Ca", 0.1187, 0.9032, 0.6271], ["O", 0.4345, 0.2662, 0.6243], ["O", 0.1996, 0.7251, 0.4286], ["Ca", 0.5571, 0.4717, 0.4979], ["O", 0.7188, 0.0661, 0.8073], ["O", 0.5085, 0.9817, 0.5638], ["Ca", 0.5721, 0.1527, 0.7593], ["O", 0.666, 0.6368, 0.7942], ["O", 0.9911, 0.1397, 0.804], ["Ca", 0.5374, 0.494, 0.9398], ["Ca", 0.8628, 0.0166, 0.662], ["Ca", 0.9731, 0.5326, 0.5199], ["O", 0.7539, 0.1919, 0.4395], ["Ca", 0.421, 0.1837, 0.4748], ["O", 0.8318, 0.9761, 0.9582], ["Ca", 0.0471, 0.7552, 0.8845], ["O", 0.1842, 0.4657, 0.7482], ["O", 0.7271, 0.1896, 0.5695], ["O", 0.2511, 0.7765, 0.597], ["Ca", 0.7176, 0.9828, 0.5644], ["Ca", 0.6153, 0.5729, 0.6663], ["O", 0.0198, 0.7878, 0.9525], ["O", 0.7584, 0.4687, 0.8547], ["Ca", 0.5065, 0.1176, 0.6646], ["O", 0.1711, 0.3772, 0.6564], ["Ca", 0.3725, 0.6385, 0.707], ["Ca", 0.4428, 0.0096, 0.9284], ["Ca", 0.2009, 0.3554, 0.5202], ["Ca", 0.8585, 0.1198, 0.7561], ["Ca", 0.4665, 0.4646, 0.5974], ["Ca", 0.7646, 0.6702, 0.4796], ["O", 0.8961, 0.3832, 0.9793], ["O", 0.9637, 0.6909, 0.7697], ["O", 0.8368, 0.8311, 0.6932], ["O", 0.5281, 0.3188, 0.814], ["Ca", 0.8416, 0.6374, 0.8253], ["Ca", 0.2748, 0.9856, 0.5542], ["Ca", 0.1591, 0.7956, 0.4892], ["Ca", 0.2446, 0.2697, 0.6001], ["O", 0.9095, 0.6403, 0.5734]]}, "structure_after_r2scan": {"lattice_angstrom": [[10.99, 0.0, 0.0], [0.0, 10.99, 0.0], [0.0, 0.0, 34.809]], "sites_fractional": [["Si", 0.0241, 0.0239, 0.3952], ["Si", 0.2252, 0.2332, 0.3984], ["Si", 0.9695, 0.4768, 0.3912], ["Si", 0.2729, 0.777, 0.3922], ["Si", 0.4774, 0.9809, 0.3987], ["Si", 0.778, 0.2611, 0.399], ["Si", 0.5171, 0.5287, 0.3988], ["Si", 0.7222, 0.7292, 0.3901], ["Ge", 0.1205, 0.3702, 0.3557], ["Si", 0.3746, 0.129, 0.3599], ["Ge", 0.1246, 0.8784, 0.3543], ["Si", 0.3815, 0.6306, 0.3561], ["Ge", 0.6178, 0.3669, 0.3627], ["Si", 0.8798, 0.1279, 0.3564], ["Ge", 0.6138, 0.8769, 0.3554], ["Si", 0.8681, 0.6228, 0.3524], ["Si", 0.9991, 0.2474, 0.3147], ["Ge", 0.255, 0.0065, 0.3157], ["Si", 0.9979, 0.749, 0.3154], ["Ge", 0.252, 0.5017, 0.3169], ["Si", 0.4977, 0.249, 0.318], ["Ge", 0.7518, 0.0014, 0.3167], ["Si", 0.4981, 0.7499, 0.3142], ["Ge", 0.7408, 0.491, 0.3161], ["Si", 0.1236, 0.1264, 0.2763], ["Si", 0.3764, 0.3736, 0.2763], ["Si", 0.1236, 0.6264, 0.2763], ["Si", 0.3764, 0.8736, 0.2763], ["Si", 0.6236, 0.1264, 0.2763], ["Si", 0.8764, 0.3736, 0.2763], ["Si", 0.6236, 0.6264, 0.2763], ["Si", 0.8764, 0.8736, 0.2763], ["Si", 0.9986, 0.0014, 0.2377], ["Si", 0.2514, 0.2486, 0.2377], ["Si", 0.9986, 0.5014, 0.2377], ["Si", 0.2514, 0.7486, 0.2377], ["Si", 0.4986, 0.0014, 0.2377], ["Si", 0.7514, 0.2486, 0.2377], ["Si", 0.4986, 0.5014, 0.2377], ["Si", 0.7514, 0.7486, 0.2377], ["Ge", 0.1236, 0.3736, 0.1982], ["Si", 0.3764, 0.1264, 0.1982], ["Ge", 0.1236, 0.8736, 0.1982], ["Si", 0.3764, 0.6264, 0.1982], ["Ge", 0.6236, 0.3736, 0.1982], ["Si", 0.8764, 0.1264, 0.1982], ["Ge", 0.6236, 0.8736, 0.1982], ["Si", 0.8764, 0.6264, 0.1982], ["Si", 0.9986, 0.2486, 0.1579], ["Ge", 0.2514, 0.0014, 0.1579], ["Si", 0.9986, 0.7486, 0.1579], ["Ge", 0.2514, 0.5014, 0.1579], ["Si", 0.4986, 0.2486, 0.1579], ["Ge", 0.7514, 0.0014, 0.1579], ["Si", 0.4986, 0.7486, 0.1579], ["Ge", 0.7514, 0.5014, 0.1579], ["Si", 0.1236, 0.1264, 0.1184], ["Si", 0.3764, 0.3736, 0.1184], ["Si", 0.1236, 0.6264, 0.1184], ["Si", 0.3764, 0.8736, 0.1184], ["Si", 0.6236, 0.1264, 0.1184], ["Si", 0.8764, 0.3736, 0.1184], ["Si", 0.6236, 0.6264, 0.1184], ["Si", 0.8764, 0.8736, 0.1184], ["Si", 0.9992, 0.0026, 0.0787], ["Si", 0.2549, 0.2409, 0.0805], ["Si", 0.9977, 0.502, 0.0802], ["Si", 0.2502, 0.7519, 0.0818], ["Si", 0.5019, 0.9997, 0.0796], ["Si", 0.7445, 0.2548, 0.0779], ["Si", 0.5045, 0.4963, 0.0783], ["Si", 0.7562, 0.7461, 0.0782], ["Ge", 0.1177, 0.3647, 0.0433], ["Si", 0.3972, 0.1393, 0.0407], ["Ge", 0.1248, 0.87, 0.0402], ["Si", 0.3871, 0.639, 0.0448], ["Ge", 0.6168, 0.3699, 0.0313], ["Si", 0.8782, 0.1377, 0.0403], ["Ge", 0.6251, 0.8667, 0.0389], ["Si", 0.889, 0.6303, 0.0375], ["Si", 0.9775, 0.2751, 0.9971], ["Ge", 0.2831, 0.9845, 0.0079], ["Si", 0.0399, 0.7231, 0.9973], ["Ge", 0.2496, 0.5119, 0.0138], ["Si", 0.5605, 0.2396, 0.9737], ["Ge", 0.7461, 0.0126, 0.0027], ["Si", 0.482, 0.7647, 0.9976], ["Ge", 0.7745, 0.4974, 0.9963], ["O", 0.4953, 0.6151, 0.5455], ["Ca", 0.8679, 0.986, 0.8488], ["Ca", 0.1941, 0.5723, 0.6285], ["Ca", 0.0396, 0.7986, 0.7163], ["O", 0.9928, 0.2776, 0.5319], ["O", 0.776, 0.4947, 0.7055], ["O", 0.3649, 0.0549, 0.8683], ["O", 0.1751, 0.7442, 0.8474], ["Ca", 0.7829, 0.6809, 0.7372], ["Ca", 0.7594, 0.2565, 0.5104], ["O", 0.8674, 0.3789, 0.4053], ["O", 0.7561, 0.4947, 0.5105], ["O", 0.3192, 0.1707, 0.5284], ["O", 0.5532, 0.2835, 0.5078], ["Ca", 0.7196, 0.8029, 0.9246], ["Ca", 0.4891, 0.7401, 0.7763], ["O", 0.3143, 0.8223, 0.5157], ["O", 0.0795, 0.9702, 0.5277], ["O", 0.6227, 0.1043, 0.9806], ["Ca", 0.447, 0.7872, 0.6163], ["O", 0.1796, 0.523, 0.5016], ["O", 0.4383, 0.2126, 0.948], ["Ca", 0.3819, 0.2671, 0.8662], ["O", 0.3886, 0.4886, 0.8915], ["Ca", 0.2846, 0.638, 0.5446], ["Ca", 0.5086, 0.8212, 0.5212], ["Ca", 0.8542, 0.4274, 0.9078], ["O", 0.4703, 0.9486, 0.7764], ["O", 0.5264, 0.7017, 0.9585], ["Ca", 0.7294, 0.1248, 0.9204], ["O", 0.0679, 0.9811, 0.6876], ["O", 0.3728, 0.5859, 0.8053], ["Ca", 0.23, 0.5707, 0.9291], ["O", 0.8351, 0.787, 0.8714], ["Ca", 0.1662, 0.6671, 0.7839], ["O", 0.2519, 0.7749, 0.738], ["Ca", 0.0917, 0.2816, 0.7817], ["O", 0.7228, 0.2717, 0.7607], ["O", 0.4026, 0.1607, 0.7119], ["O", 0.979, 0.2557, 0.7279], ["O", 0.8531, 0.2193, 0.8808], ["Ca", 0.9795, 0.105, 0.5778], ["O", 0.7149, 0.7996, 0.5263], ["O", 0.9691, 0.7191, 0.489], ["Ca", 0.7189, 0.2779, 0.8285], ["O", 0.6149, 0.9664, 0.8993], ["Ca", 0.6318, 0.8587, 0.6844], ["Ca", 0.7513, 0.9916, 0.454], ["O", 0.8224, 0.0496, 0.5099], ["Ca", 0.0499, 0.1929, 0.8688], ["O", 0.7413, 0.5593, 0.9507], ["Ca", 0.0807, 0.184, 0.676], ["O", 0.0494, 0.9855, 0.8863], ["O", 0.6596, 0.7397, 0.6285], ["O", 0.4588, 0.457, 0.7256], ["O", 0.2592, 0.447, 0.5772], ["Ca", 0.5408, 0.5238, 0.8419], ["Ca", 0.2025, 0.9462, 0.845], ["Ca", 0.2322, 0.5146, 0.4428], ["O", 0.1598, 0.0839, 0.6075], ["O", 0.5702, 0.7011, 0.7176], ["Ca", 0.805, 0.3307, 0.6009], ["O", 0.4059, 0.5746, 0.6459], ["Ca", 0.0331, 0.9952, 0.9492], ["Ca", 0.9886, 0.7398, 0.4258], ["O", 0.0277, 0.5375, 0.4284], ["Ca", 0.5064, 0.1789, 0.563], ["Ca", 0.6366, 0.4579, 0.7547], ["Ca", 0.0412, 0.4729, 0.7079], ["Ca", 0.3559, 0.4062, 0.7775], ["Ca", 0.3332, 0.959, 0.7232], ["O", 0.7823, 0.7938, 0.4273], ["O", 0.0642, 0.5343, 0.8955], ["O", 0.2692, 0.2923, 0.4386], ["Ca", 0.2557, 0.2446, 0.9727], ["O", 0.6842, 0.0781, 0.6952], ["O", 0.9778, 0.9637, 0.4353], ["O", 0.1248, 0.1261, 0.4104], ["O", 0.1461, 0.6195, 0.9884], ["O", 0.2049, 0.3116, 0.8379], ["O", 0.0555, 0.6528, 0.6702], ["Ca", 0.3718, 0.3438, 0.6824], ["O", 0.3691, 0.8806, 0.408], ["O", 0.9045, 0.2094, 0.6428], ["O", 0.4351, 0.9105, 0.668], ["O", 0.3198, 0.4478, 0.9722], ["O", 0.5349, 0.0239, 0.4392], ["O", 0.632, 0.6233, 0.4092], ["Ca", 0.8793, 0.719, 0.6357], ["Ca", 0.7968, 0.2876, 0.6986], ["Ca", 0.0027, 0.106, 0.4888], ["O", 0.3896, 0.8755, 0.9851], ["O", 0.2352, 0.0386, 0.962], ["O", 0.9071, 0.9213, 0.6045], ["Ca", 0.7019, 0.6242, 0.5703], ["Ca", 0.9303, 0.823, 0.5442], ["O", 0.0468, 0.211, 0.9616], ["Ca", 0.5424, 0.9917, 0.8368], ["O", 0.4532, 0.499, 0.4392], ["Ca", 0.2225, 0.5197, 0.849], ["O", 0.6634, 0.4646, 0.6111], ["O", 0.6467, 0.3119, 0.9432], ["Ca", 0.1323, 0.8977, 0.6316], ["O", 0.4343, 0.2612, 0.6219], ["O", 0.2023, 0.724, 0.4292], ["Ca", 0.5541, 0.4771, 0.4981], ["O", 0.7162, 0.0667, 0.812], ["O", 0.5027, 0.9641, 0.5688], ["Ca", 0.5701, 0.1237, 0.7521], ["O", 0.6571, 0.6321, 0.7938], ["O", 0.0038, 0.1116, 0.8105], ["Ca", 0.526, 0.4955, 0.9417], ["Ca", 0.8657, 0.0083, 0.6642], ["Ca", 0.9733, 0.5247, 0.5214], ["O", 0.7617, 0.1964, 0.44], ["Ca", 0.4237, 0.1849, 0.4725], ["O", 0.8179, 0.9718, 0.9588], ["Ca", 0.023, 0.7441, 0.8904], ["O", 0.1621, 0.4634, 0.7614], ["O", 0.7141, 0.1808, 0.5721], ["O", 0.2462, 0.7604, 0.5993], ["Ca", 0.7151, 0.9771, 0.5653], ["Ca", 0.6198, 0.5667, 0.6651], ["O", 0.011, 0.7835, 0.9563], ["O", 0.7431, 0.4715, 0.8566], ["Ca", 0.5026, 0.1003, 0.6585], ["O", 0.176, 0.3701, 0.6635], ["Ca", 0.3752, 0.6404, 0.7055], ["Ca", 0.4291, 0.0071, 0.9275], ["Ca", 0.1958, 0.3368, 0.5242], ["Ca", 0.8597, 0.1132, 0.7644], ["Ca", 0.4636, 0.4601, 0.5957], ["Ca", 0.7723, 0.6742, 0.481], ["O", 0.8883, 0.3811, 0.9803], ["O", 0.9582, 0.6905, 0.7713], ["O", 0.8367, 0.8228, 0.6938], ["O", 0.5117, 0.3297, 0.8199], ["Ca", 0.8282, 0.6364, 0.8265], ["Ca", 0.271, 0.9859, 0.5549], ["Ca", 0.1519, 0.8317, 0.4848], ["Ca", 0.238, 0.27, 0.6076], ["O", 0.9138, 0.6359, 0.5745]]}, "definitions": "The barrier for holes is the channel's valence edge less the insulator's, and that for electrons is the insulator's conduction edge less the channel's. By our own rule, the glass's valence edge passes over one filled level for every 20 anions, which in oxides usually puts it 0.2 to 0.7 eV under the highest, and with nitrogen can put it further. Its conduction edge passes over up to as many empty levels that are spread over fewer than ten atoms.", "run_times": ["r²SCAN and HSE06 on the channel's crystal in our DFT code (8 atoms): 120 s on 16 vCPUs (Intel Xeon).", "melt, quench and vibrations of the glass with PET-MAD, 6 runs (112 atoms): 1,870 to 2,284 s each on 4 vCPUs (AMD EPYC).", "r²SCAN relaxation of the glass in our DFT code, 6 runs (112 atoms): 133 to 741 s each on 16 vCPUs (AMD EPYC).", "levels of the glass in our DFT code, once with HSE06 and twice with dielectric-dependent PBE0, 6 runs (112 atoms): 326 to 710 s each on 16 vCPUs (AMD EPYC, Intel Xeon).", "melt and quench of the insulator on the channel with PET-MAD, 10 runs (230 atoms): 826 to 1,241 s each on 16 vCPUs (AMD EPYC, Intel Xeon).", "r²SCAN relaxation of the stack in our DFT code, 10 runs (230 atoms): 203 to 537 s each on 16 vCPUs (Intel Xeon)."]}